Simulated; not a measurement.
{"material": "amorphous Hf₀.₉Al₀.₁O₁.₉₅ on 4H-SiC", "family": "amorphous insulators on GaN and silicon carbide", "design": {"channel": "4H-SiC", "host": "Hf", "guest": "Al", "share": 0.1, "nitrogen": 0}, "what": "band alignment of amorphous Hf₀.₉Al₀.₁O₁.₉₅ on 4H-SiC(0001)", "method": "The line-up is the mean of 10 stacks in r²SCAN, and the insulator's edges are the median of 6 vibrating cells in dielectric-dependent PBE0. All were quenched with the learned potential PET-MAD. The channel's edges are HSE06's, with spin–orbit coupling. The code is our DFT code, but for the channel's lattice and spin–orbit shift and the permittivity, which are VASP's. The interfaces are abrupt, with no interlayer. A stack has a gap if r²SCAN gives it over 0.3 eV at its one k-point. The others are averaged in, and the barriers are unsound if they are the majority. The optical permittivity is from r²SCAN in VASP.", "check_against_measurements": {"summary": "Barriers for holes were compared with 18 photoemission values from three groups, mostly of simple oxides on GaN. A change of insulator within one group's values was 0.63 eV off, against 1.03 eV for predicting no change, but among the metal oxides alone it was hardly better than predicting no change. Barriers for electrons failed the same check (1.6 eV off, no better than no change), and oxynitrides, the interface's own dipole and the other properties are unchecked.", "properties": {"barrier for holes": {"bar": "missed, with an error in a change of 0.63 eV, where 0.5 was allowed and predicting no change gives 1.03", "least_change_taken_as_resolved": "0.65 eV"}}, "failed": {"barrier for electrons": "an error in a change of 1.63 eV, against a bar of 0.50 and 1.60 for predicting no change"}}, "known_limit": "Against 12 measured cases on GaN and SiC, ten of this method's conduction edges were within about 0.8 eV, as often high as low. MgO's was about 3 eV too low, and that of an oxide of Al and Ti 1.5 eV too high. So a change in the barrier for electrons between insulators was no better than predicting none.", "caveats": ["By our own rule, a cell is partly crystallised if its cations' strongest Bragg peak is over half a perfect crystal's. Glassy ones have 0.15 to 0.4 of it, and some lie between.", "The hybrid's gaps of these glasses can miss those of real films by about 2 eV either way. Silica's is 9.9 eV against a measured 8.9 (Afanas'ev and Stesmans, 2000), and MgO's barriers on GaN are 2.3 eV for holes and 0.1 for electrons, against a measured 1.2 and 2.8 (Supardan and colleagues, 2019)."], "against_photoemission": "This very pair wasn't compared. In the check's HfO₂ on 4H-SiC, the insulator's conduction edge over the channel's valence edge is 0.23 eV above one group's measured value, and the barrier for holes is 0.57 eV above one group's measured value. This design may miss by another amount.", "percent_of_stacks_with_a_gap": 100.0, "channel_gap_ev": 3.137, "values": {"electron_barrier_ev": 0.652, "hole_barrier_ev": 2.279, "insulator_gap_ev": 6.068, "density_g_cm3": 8.418, "optical_permittivity": 3.997}, "standard_errors_of_sampling": {"electron_barrier_ev": 0.098, "hole_barrier_ev": 0.072, "insulator_gap_ev": 0.07, "density_g_cm3": 0.111, "optical_permittivity": 0.056}, "partly_crystallised_but_counted_with_the_rest": {"stacks": "0 of 10", "cells_of_the_glass": "0 of 6"}, "definitions": "The barrier for holes is the channel's valence edge less the insulator's, and that for electrons is the insulator's conduction edge less the channel's. By our own rule, the glass's valence edge passes over one filled level for every 20 anions, which in oxides usually puts it 0.2 to 0.7 eV under the highest, and with nitrogen can put it further. Its conduction edge passes over up to as many empty levels that are spread over fewer than ten atoms.", "run_times": ["r²SCAN and HSE06 on the channel's crystal in our DFT code (8 atoms): 8 s on 16 vCPUs (Intel Xeon).", "melt, quench and vibrations of the glass with PET-MAD, 6 runs (103 atoms): 2,058 to 2,235 s each on 4 vCPUs (AMD EPYC).", "r²SCAN relaxation of the glass in our DFT code, 6 runs (103 atoms): 117 to 565 s each on 16 vCPUs (AMD EPYC, Intel Xeon).", "levels of the glass in our DFT code, once with HSE06 and twice with dielectric-dependent PBE0, 6 runs (103 atoms): 446 to 1,844 s each on 16 vCPUs (AMD EPYC, Intel Xeon).", "melt and quench of the insulator on the channel with PET-MAD, 10 runs (283 atoms): 1,104 to 4,761 s each on 16 vCPUs (AMD EPYC, Intel Xeon).", "r²SCAN relaxation of the stack in our DFT code, 10 runs (379 atoms): 245 to 524 s each on 16 vCPUs (AMD EPYC, Intel Xeon)."]}